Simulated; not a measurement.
{"subject": "A step of wet etching: the Ge–Si bond of Ge(OSiH₃)₃–SiH₃, attacked in water by water, with 3 further water molecules", "context": "The cluster is a free molecule that stands for one site of SiGe under its native oxide, with no lattice to hold it. The etchant is met in rinses and every aqueous bath. Clusters and etchants are crossed systematically, so this needn't be a workable etch, and one step's rate isn't a film's etch rate.", "cluster_smiles": "[SiH3][O][Ge:1]([O][SiH3])([O][SiH3])[SiH3:2]", "etchant_smiles": "[OH2:3]", "numbered_atoms": "1 is the centre, 2 leaves it, and 3 or an atom like it attacks. Protons on N, O, S and halogens are free to move, so the names are of the starting forms.", "total_charge": 0, "method": {"search": "A learned potential (OrbMol-v2), with a correction for the solvent that we fitted to DFT, searched at random for the complexes, intermediates and saddles, with protons passing directly or by way of the other molecules. It kept only paths on which the named etchant breaks the named bond, though a water may bind the centre too, and which leave the cluster's other bonds whole. So an attack by another of the molecules, on another bond or on a capping group may be faster. Most of that search ran on a quicker network that we taught to copy the potential, which then refined the lowest. All structures are closed shells, so no path by way of radicals, or of the solid's own electrons and holes, was searched.", "structures_and_vibrations": "B3LYP-D4 in PySCF, in a C-PCM continuum of water with SMD's radii (but at least 2 Å for metals), then converged the lowest candidates, followed each saddle downhill to both its ends by relaxations in short steps, and gave the vibrations, by differences of its forces. Its basis is def2-SVP on H to F, and def2-TZVP on heavier atoms without the main groups' f functions, with diffuse functions on N, chalcogens and halogens. Every structure, vibration and energy here is from DFT or beyond. ", "energies": "Final energies are single points by PySCF, in the def2-TZVPD basis with density fitting, in SMD's continuum of water at 25 °C, with SMD18's radii for Br and I and at least 2 Å for each metal. Elements past Kr have def2's scalar-relativistic core potentials, and there is no other relativity, no spin–orbit coupling and no counterpoise correction. The second continuum is C-PCM, with 1.2 times the van der Waals radii (1.32 Å for H, and at least 2.4 Å for metals) and no surface tensions. The values in a vacuum are on the same structures. There most ions with two or more negative charges don't bind their last electrons, which only the basis holds in. CCSD(T) is a composite estimate of its basis limit in a vacuum, with ωB97M-V's solvation energy added: Hartree–Fock in quadruple zeta, MP2's correlation extrapolated from triple and quadruple zeta (both by PySCF), and Psi4's DLPNO-CCSD(T) less its local MP2 in triple zeta, with its normal cut-offs, but for a tight one on pairs and looser ones on triples. The bases are jun-cc-pV(n+d)Z for H, B to F and Al to Cl, cc-pwCVnZ for the d block, and aug-cc-pwCVnZ less its highest diffuse shell for the heavier p block, with core potentials from Cu on. The d block's outer cores and the heavier p block's d shells are correlated, and other cores are frozen. On 14 small reactions of ours, the local approximation was 0.014 eV (0.6% of their mean size) from canonical CCSD(T) on average, and at most 0.04 eV (3%), and bound every complex a little too weakly.", "charges_and_bond_orders": "Charges, Wiberg's bond orders (both in intrinsic atomic orbitals) and frontier levels are ωB97M-V's in SMD. Atoms are numbered by their lines in that point's own structure, and angles are in degrees.", "free_energies": "A free energy adds to each method's energy the zero-point and thermal terms of a rigid rotor and harmonic oscillator, with Grimme's free-rotor entropy for soft modes, at 1 mol/L. Each state is the lowest arrangement that was found for it, with no symmetry number or entropy of conformers, so values are for one bond. Changes of conformer and of hydrogen bonds, the moves of protons away from an intermediate's centre or within the reactants' and products' complexes, and a metal's uptake of water are all taken to be fast.", "barriers_and_rates": "The barrier is the largest rise in free energy along the path, from the separate reactants, their complex, or any intermediate that is reached before that rise's top. B3LYP-D4, with estimated thermal terms, judges which minima off the path are so reached. But where such a minimum seemed deep enough to raise the barrier, and its way in lay within about 30 kJ/mol of that top, ωB97M-V at 25 °C settles it for all methods. Every method's barrier is along the path that is lowest by ωB97M-V, which needn't be its own lowest. Rates are Eyring's, with no tunnelling or recrossing. The continuum is that of pure water at 25 °C at every temperature, which is a rough stand-in for a hot or concentrated bath, and its own entropy is counted in the energy. Bringing molecules together costs a gas's entropy here, so a barrier from the separate reactants probably grows too fast with temperature, by roughly 15 kJ/mol in 100 K, and these rates give no reliable activation energy."}, "known_errors": "These calculations missed their check against measurements, in every method. On 31 measured rates of molecules in water, ωB97M-V's barriers are 13 kJ/mol (17%) off on average, which is over a hundredfold in rate. It orders 49 of 53 clearly different pairs of molecules' rates rightly, but its differences are about as far off as the measured ones are large. Against 19 etch rates of Si, Ge and their compounds, each taken as one site's barrier, it's 27 kJ/mol (30%) off, and orders only 16 of 21 clear pairs rightly, so it doesn't predict selectivities. Its 22 activation energies are 30 kJ/mol (51%) too low on average. No molecule tested an oxidation, fluoride's attack on Si, or any bond of Si or Ge but Si–O, and nothing tested HfO₂, ZrO₂, a low-k film or any III–V compound but AlN. For bonds of Ge, ωB97M-V rightly makes SiGe slower than Si in TMAH, but with a barrier 40 kJ/mol (46%) too high. That of Ge in H₂O₂ is 57 (83%) too high, which wrongly makes it slower than Si there, though it really etches far faster. In our own tests, three new searches in place of the one, with an earlier and less thorough way of following them up, moved 102 barriers by 4 kJ/mol (6%) on average, 13 of them by over 10, and by at most 26. Converging and vibrating the structures again in a triple-zeta basis on every atom moved 21 smaller cases' barriers by 1.2 kJ/mol (1.4%) on average, and by at most 4. The forces leave out the grid's response. Adding it, on a finer grid, moved 34 structures' free energies by 0.3 kJ/mol on average (0.4% of a typical barrier), and by at most 3.", "separate_reactants": {"about": "The zero of every level is the cluster alone at 1 mol/L, and the etchant together with its waters at 13.8 mol/L, which is pure water's 55.3 shared among such clusters, each in the continuum.", "cluster": {"centre": "Ge3", "centre's_charge": 1.32, "centre's_neighbours": [{"atoms": "Ge3–Si4", "group": "SiH₃, which leaves", "length_ang": 2.385, "bond_order": 0.91, "charge": 0.48}, {"atoms": "Ge3–O2", "group": "O(Si)", "length_ang": 1.792, "bond_order": 0.72, "charge": -0.98, "hydrogen_bonds_accepted": 0, "angle_from_the_leaving_atom": 114}, {"atoms": "Ge3–O5", "group": "O(Si)", "length_ang": 1.792, "bond_order": 0.73, "charge": -0.98, "hydrogen_bonds_accepted": 0, "angle_from_the_leaving_atom": 114}, {"atoms": "Ge3–O7", "group": "O(Si)", "length_ang": 1.791, "bond_order": 0.72, "charge": -0.98, "hydrogen_bonds_accepted": 0, "angle_from_the_leaving_atom": 114}], "highest_filled_eV": -10.519, "lowest_empty_eV": 0.756}, "etchant_with_its_waters": {"molecules": "4 H₂O", "highest_filled_eV": -11.552}}, "mechanism": "direct: no adduct of the new group was found to lie on the path", "lowest_path_found": [{"point": "the reactants' complex", "molecules": "GeSi₄H₁₂O₃ + 4 H₂O", "free_energy_at_25_C_kJ_per_mol": {"ωB97M-V": 24.6, "PBE0-D3(BJ)": 21.6, "r²SCAN-D4": 22.0, "LC-ωPBE-D3(BJ)": 25.0, "ωB97M-V in C-PCM": 30.1}, "energy_without_thermal_terms_by_ωB97M-V_kJ_per_mol": -25.9, "centre": "Ge3", "centre's_charge": 1.31, "centre's_neighbours": [{"atoms": "Ge3–Si8", "group": "SiH₃, which leaves", "length_ang": 2.395, "bond_order": 0.9, "charge": 0.48}, {"atoms": "Ge3–O2", "group": "O(Si)", "length_ang": 1.797, "bond_order": 0.71, "charge": -0.96, "hydrogen_bonds_accepted": 1, "angle_from_the_leaving_atom": 116}, {"atoms": "Ge3–O4", "group": "O(Si)", "length_ang": 1.798, "bond_order": 0.72, "charge": -0.95, "hydrogen_bonds_accepted": 1, "angle_from_the_leaving_atom": 114}, {"atoms": "Ge3–O6", "group": "O(Si)", "length_ang": 1.787, "bond_order": 0.73, "charge": -0.97, "hydrogen_bonds_accepted": 0, "angle_from_the_leaving_atom": 117}], "imaginary_modes_counted_as_real_per_cm": ["20i"]}, {"point": "saddle 1", "what": "Between the two ends of its descents, Ge3–O10 forms, Ge3–Si8 breaks and H27 moves from O10 to Si8.", "unstable_mode_per_cm": "109i", "that_mode_mostly_changes": ["Ge3–Si8", "Si8–H27"], "free_energy_at_25_C_kJ_per_mol": {"ωB97M-V": 183.6, "PBE0-D3(BJ)": 172.7, "r²SCAN-D4": 168.2, "LC-ωPBE-D3(BJ)": 187.8, "ωB97M-V in C-PCM": 192.7}, "energy_without_thermal_terms_by_ωB97M-V_kJ_per_mol": 141.2, "centre": "Ge3", "centre's_charge": 1.74, "centre's_neighbours": [{"atoms": "Ge3–Si8", "group": "SiH₃, which leaves", "length_ang": 3.481, "bond_order": 0.12, "charge": -0.26}, {"atoms": "Ge3–O2", "group": "O(Si)", "length_ang": 1.76, "bond_order": 0.76, "charge": -0.96, "hydrogen_bonds_accepted": 0, "angle_from_the_leaving_atom": 82}, {"atoms": "Ge3–O4", "group": "O(Si)", "length_ang": 1.787, "bond_order": 0.7, "charge": -0.96, "hydrogen_bonds_accepted": 1, "angle_from_the_leaving_atom": 171}, {"atoms": "Ge3–O6", "group": "O(Si)", "length_ang": 1.755, "bond_order": 0.76, "charge": -0.96, "hydrogen_bonds_accepted": 0, "angle_from_the_leaving_atom": 83}, {"atoms": "Ge3–O10", "group": "OH", "length_ang": 1.789, "bond_order": 0.73, "charge": -0.81, "hydrogen_bonds_accepted": 1, "angle_from_the_leaving_atom": 69}], "other_changing_bonds": [{"atoms": "Si8–H27", "length_ang": 2.388, "bond_order": 0.13}]}, {"point": "the products' complex", "molecules": "GeSi₃H₁₀O₄ + SiH₄ + 3 H₂O", "free_energy_at_25_C_kJ_per_mol": {"ωB97M-V": 9.5, "PBE0-D3(BJ)": 19.2, "r²SCAN-D4": 9.8, "LC-ωPBE-D3(BJ)": 11.8, "ωB97M-V in C-PCM": 16.3}, "energy_without_thermal_terms_by_ωB97M-V_kJ_per_mol": -31.5, "centre": "Ge3", "centre's_charge": 1.79, "centre's_neighbours": [{"atoms": "Ge3–Si8", "group": "SiH₄, which leaves", "length_ang": 4.41, "bond_order": 0, "charge": 0.57}, {"atoms": "Ge3–O2", "group": "O(Si)", "length_ang": 1.775, "bond_order": 0.71, "charge": -0.95, "hydrogen_bonds_accepted": 1}, {"atoms": "Ge3–O4", "group": "O(Si)", "length_ang": 1.756, "bond_order": 0.75, "charge": -0.97, "hydrogen_bonds_accepted": 0}, {"atoms": "Ge3–O6", "group": "O(Si)", "length_ang": 1.77, "bond_order": 0.72, "charge": -0.96, "hydrogen_bonds_accepted": 1}, {"atoms": "Ge3–O10", "group": "OH", "length_ang": 1.745, "bond_order": 0.86, "charge": -0.87, "hydrogen_bonds_accepted": 0}], "imaginary_modes_counted_as_real_per_cm": ["7i"]}], "barrier": {"at_25_C_kJ_per_mol": {"ωB97M-V": 183.6, "PBE0-D3(BJ)": 172.7, "r²SCAN-D4": 168.2, "LC-ωPBE-D3(BJ)": 187.8, "ωB97M-V in C-PCM": 192.7}, "range_over_the_methods_kJ_per_mol": 24.5, "that_range_as_percent_of_ωB97M-V's_barrier": 13, "by_ωB97M-V_it_runs": "from the separate reactants to saddle 1", "its_parts_by_ωB97M-V_kJ_per_mol": {"energy_in_a_vacuum": 213.3, "the_continuum": -72.1, "zero_point_energy": -4.4, "thermal_enthalpy": -2.1, "minus_T_times_entropy": 48.8}, "the_same_rise_by_the_structures'_B3LYP-D4_kJ_per_mol": 196.0}, "rates": [{"celsius": 25, "barrier_by_ωB97M-V_kJ_per_mol": 183.6, "log10_of_the_rate_per_second_in_pure_water": {"ωB97M-V": -19.4, "PBE0-D3(BJ)": -17.5, "r²SCAN-D4": -16.7, "LC-ωPBE-D3(BJ)": -20.1, "ωB97M-V in C-PCM": -21.0}}, {"celsius": 80, "barrier_by_ωB97M-V_kJ_per_mol": 192.9, "log10_of_the_rate_per_second_in_pure_water": {"ωB97M-V": -15.7, "PBE0-D3(BJ)": -14.1, "r²SCAN-D4": -13.4, "LC-ωPBE-D3(BJ)": -16.3, "ωB97M-V in C-PCM": -17.0}}, {"celsius": 160, "barrier_by_ωB97M-V_kJ_per_mol": 206.5, "log10_of_the_rate_per_second_in_pure_water": {"ωB97M-V": -11.9, "PBE0-D3(BJ)": -10.6, "r²SCAN-D4": -10.1, "LC-ωPBE-D3(BJ)": -12.5, "ωB97M-V in C-PCM": -13.1}}], "another_path": {"mechanism": "associative: the centre takes a new group, and the bond breaks afterwards", "points": ["the reactants' complex", {"point": "saddle 2", "what": "Between the two ends of its descents, Ge3–O10 forms, H25 moves from O11 to O9 and H30 moves from O10 to O11.", "unstable_mode_per_cm": "650i", "that_mode_mostly_changes": ["O11–H25", "O9–H25"], "free_energy_at_25_C_kJ_per_mol": {"ωB97M-V": 75.7, "PBE0-D3(BJ)": 67.5, "r²SCAN-D4": 54.7, "LC-ωPBE-D3(BJ)": 74.8, "ωB97M-V in C-PCM": 83.5}, "energy_without_thermal_terms_by_ωB97M-V_kJ_per_mol": 17.1, "centre": "Ge3", "centre's_charge": 1.3, "centre's_neighbours": [{"atoms": "Ge3–Si8", "group": "SiH₃, which leaves", "length_ang": 2.392, "bond_order": 0.9, "charge": 0.41}, {"atoms": "Ge3–O2", "group": "O(Si)", "length_ang": 1.939, "bond_order": 0.49, "charge": -1.01, "hydrogen_bonds_accepted": 0, "angle_from_the_leaving_atom": 88}, {"atoms": "Ge3–O4", "group": "O(Si)", "length_ang": 1.837, "bond_order": 0.64, "charge": -0.95, "hydrogen_bonds_accepted": 1, "angle_from_the_leaving_atom": 124}, {"atoms": "Ge3–O6", "group": "O(Si)", "length_ang": 1.841, "bond_order": 0.65, "charge": -0.95, "hydrogen_bonds_accepted": 1, "angle_from_the_leaving_atom": 124}, {"atoms": "Ge3–O10", "group": "OH", "length_ang": 1.96, "bond_order": 0.5, "charge": -0.84, "hydrogen_bonds_accepted": 1, "angle_from_the_leaving_atom": 97}], "other_changing_bonds": [{"atoms": "O9–H25", "length_ang": 1.197, "bond_order": 0.43}, {"atoms": "O10–H30", "length_ang": 1.465, "bond_order": 0.23}, {"atoms": "O11–H25", "length_ang": 1.222, "bond_order": 0.41}, {"atoms": "O11–H30", "length_ang": 1.05, "bond_order": 0.61}]}, {"point": "intermediate 1", "what": "an adduct", "molecules": "GeSi₄H₁₃O₄⁻ + H₃O⁺ + 2 H₂O", "free_energy_at_25_C_kJ_per_mol": {"ωB97M-V": 72.3, "PBE0-D3(BJ)": 66.7, "r²SCAN-D4": 55.2, "LC-ωPBE-D3(BJ)": 73.4, "ωB97M-V in C-PCM": 79.1}, "energy_without_thermal_terms_by_ωB97M-V_kJ_per_mol": 8.0, "centre": "Ge3", "centre's_charge": 1.3, "centre's_neighbours": [{"atoms": "Ge3–Si8", "group": "SiH₃, which leaves", "length_ang": 2.393, "bond_order": 0.9, "charge": 0.41}, {"atoms": "Ge3–O2", "group": "O(Si)", "length_ang": 1.837, "bond_order": 0.64, "charge": -0.95, "hydrogen_bonds_accepted": 1, "angle_from_the_leaving_atom": 125}, {"atoms": "Ge3–O4", "group": "O(Si)", "length_ang": 1.932, "bond_order": 0.51, "charge": -1.02, "hydrogen_bonds_accepted": 0, "angle_from_the_leaving_atom": 99}, {"atoms": "Ge3–O6", "group": "O(Si)", "length_ang": 1.972, "bond_order": 0.47, "charge": -1.0, "hydrogen_bonds_accepted": 1, "angle_from_the_leaving_atom": 89}, {"atoms": "Ge3–O10", "group": "OH", "length_ang": 1.841, "bond_order": 0.67, "charge": -0.8, "hydrogen_bonds_accepted": 1, "angle_from_the_leaving_atom": 122}]}, {"point": "saddle 3", "what": "Between the two ends of its descents, Ge3–Si8 breaks, H25 moves from O9 to O10 and H27 moves from O10 to Si8.", "unstable_mode_per_cm": "108i", "that_mode_mostly_changes": ["Ge3–Si8", "Si8–H27"], "free_energy_at_25_C_kJ_per_mol": {"ωB97M-V": 188.4, "PBE0-D3(BJ)": 178.4, "r²SCAN-D4": 175.3, "LC-ωPBE-D3(BJ)": 195.1, "ωB97M-V in C-PCM": 204.3}, "energy_without_thermal_terms_by_ωB97M-V_kJ_per_mol": 132.3, "centre": "Ge3", "centre's_charge": 1.74, "centre's_neighbours": [{"atoms": "Ge3–Si8", "group": "SiH₃, which leaves", "length_ang": 3.451, "bond_order": 0.12, "charge": -0.24}, {"atoms": "Ge3–O2", "group": "O(Si)", "length_ang": 1.784, "bond_order": 0.71, "charge": -0.95, "hydrogen_bonds_accepted": 1, "angle_from_the_leaving_atom": 170}, {"atoms": "Ge3–O4", "group": "O(Si)", "length_ang": 1.758, "bond_order": 0.76, "charge": -0.95, "hydrogen_bonds_accepted": 0, "angle_from_the_leaving_atom": 86}, {"atoms": "Ge3–O6", "group": "O(Si)", "length_ang": 1.776, "bond_order": 0.71, "charge": -0.95, "hydrogen_bonds_accepted": 1, "angle_from_the_leaving_atom": 76}, {"atoms": "Ge3–O10", "group": "OH", "length_ang": 1.78, "bond_order": 0.77, "charge": -0.81, "hydrogen_bonds_accepted": 1, "angle_from_the_leaving_atom": 69}], "other_changing_bonds": [{"atoms": "Si8–H27", "length_ang": 2.342, "bond_order": 0.14}]}, "the products' complex"], "barrier_at_25_C_kJ_per_mol": {"ωB97M-V": 188.4, "PBE0-D3(BJ)": 178.4, "r²SCAN-D4": 175.3, "LC-ωPBE-D3(BJ)": 195.1, "ωB97M-V in C-PCM": 204.3}}, "net_reaction": {"about": "That bond's reaction with the neutral reagent, between separate molecules in the continuum with no explicit water, each at 1 mol/L but for water, which is pure. Against eight measured equilibria, ωB97M-V's net reactions are 28 kJ/mol (109%) too favourable for the four in which HF replaces a borate's OH, and 6 (47%) off on average for the rest.", "smiles": "O + [SiH3][O][Ge]([SiH3])([O][SiH3])[O][SiH3] >> [OH][Ge]([O][SiH3])([O][SiH3])[O][SiH3] + [SiH4]", "free_energy_at_25_C_kJ_per_mol": {"ωB97M-V": -22.0, "PBE0-D3(BJ)": -9.8, "r²SCAN-D4": -21.6, "LC-ωPBE-D3(BJ)": -16.3, "CCSD(T)": -18.7, "ωB97M-V in C-PCM": -25.8}, "energy_without_thermal_terms_by_ωB97M-V_kJ_per_mol": -1.7}, "other_saddles_or_held_points": {"about": "These are the structures' own B3LYP-D4 energies, with no thermal terms, above the reactants' complex. None is on the paths above.", "list": [{"between": ["intermediate 1", "an adduct"], "is_a_saddle": true, "energy_kJ_per_mol": 48.5, "changing_bonds_ang": ["O–H 1.18", "O–H 1.23"]}, {"between": ["the reactants' complex", "an adduct"], "is_a_saddle": true, "energy_kJ_per_mol": 63.7, "changing_bonds_ang": ["O–H 1.19", "O–H 1.23", "O–H 1.59"]}, {"between": ["the products' complex", "an intermediate with the bond broken and a new group on the centre"], "is_a_saddle": true, "energy_kJ_per_mol": 177.8, "changing_bonds_ang": ["Si–H 1.97", "O–H 1.12"]}, {"between": ["the reactants' complex", "an intermediate with the bond broken and a new group on the centre"], "is_a_saddle": true, "energy_kJ_per_mol": 179.4, "changing_bonds_ang": ["Ge–Si 3.49"]}, {"between": ["an intermediate with the bond broken and a new group on the centre", "a side reaction's product"], "is_a_saddle": true, "energy_kJ_per_mol": 179.6, "changing_bonds_ang": ["Ge–Si 3.43"]}, {"between": ["intermediate 1", "an intermediate with the bond broken and a new group on the centre"], "is_a_saddle": true, "energy_kJ_per_mol": 183.6, "changing_bonds_ang": ["Ge–Si 3.50"]}]}, "starts_in_the_search": 7878, "series": ["Ge–SiH₃, with SiH₃ or OSiH₃ on the centre, in which what changes is the number of OSiH₃ groups on the centre", "Ge(OSiH₃)₃–SiH₃ with each etchant"], "structures_ang": {"the separate cluster": ["Si 1.495 2.131 0.821", "O 0.107 1.629 0.078", "Ge -0.365 0.129 -0.781", "Si -1.380 0.503 -2.906", "O 1.141 -0.840 -0.841", "Si 1.688 -2.149 0.005", "O -1.405 -0.743 0.388", "Si -1.867 -0.461 1.949", "H 1.177 3.388 1.539", "H 1.975 1.112 1.787", "H 2.562 2.386 -0.178", "H -0.365 1.160 -3.760", "H -1.772 -0.821 -3.437", "H -2.553 1.374 -2.676", "H 0.929 -3.369 -0.365", "H 3.117 -2.330 -0.344", "H 1.557 -1.927 1.466", "H -2.783 0.704 2.022", "H -0.687 -0.199 2.810", "H -2.570 -1.675 2.423"], "the reactants' complex": ["Si -0.981 2.737 -1.351", "O -0.620 1.147 -1.037", "Ge -1.050 0.080 0.344", "O 0.501 -0.153 1.224", "Si 1.421 0.908 2.110", "O -1.964 1.225 1.368", "Si -2.835 1.290 2.764", "Si -2.142 -1.973 -0.227", "O 1.277 -0.104 -2.702", "O 3.540 -0.428 -1.116", "O 2.016 -2.322 0.203", "O 0.700 -2.736 -2.211", "H -0.351 3.056 -2.652", "H -2.448 2.933 -1.440", "H -0.430 3.620 -0.296", "H 2.707 0.231 2.390", "H 0.738 1.244 3.382", "H 1.657 2.153 1.340", "H -2.237 0.406 3.796", "H -2.819 2.694 3.239", "H -4.235 0.865 2.516", "H -2.350 -1.973 -1.689", "H -3.428 -1.935 0.507", "H -1.284 -3.081 0.236", "H 0.615 0.361 -2.150", "H 2.102 -0.097 -2.162", "H 3.095 -1.117 -0.563", "H 3.761 0.288 -0.502", "H 1.534 -2.578 -0.618", "H 1.432 -1.660 0.626", "H 0.875 -1.800 -2.489", "H 1.200 -3.280 -2.838"], "saddle 1": ["Si 1.360 -3.174 1.671", "O 0.983 -2.250 0.347", "Ge 0.213 -0.705 0.006", "O -0.891 -1.131 -1.333", "Si -1.543 -2.595 -1.774", "O 1.294 0.449 -0.755", "Si 1.882 1.964 -0.430", "Si 1.938 0.260 2.872", "O -2.405 1.961 0.598", "O -0.908 -0.061 1.241", "O -1.524 2.943 -1.445", "O -1.083 0.973 -3.125", "H 2.684 -2.804 2.217", "H 0.326 -3.042 2.723", "H 1.401 -4.573 1.184", "H -0.521 -3.446 -2.426", "H -2.083 -3.296 -0.585", "H -2.632 -2.297 -2.732", "H 1.978 2.661 -1.734", "H 0.978 2.710 0.472", "H 3.228 1.869 0.178", "H 1.998 -0.475 4.201", "H 2.130 1.680 3.379", "H 3.354 -0.007 2.399", "H -2.015 2.411 -0.363", "H -3.306 1.628 0.445", "H -0.278 0.166 1.987", "H -1.829 1.163 0.852", "H -2.171 3.548 -1.843", "H -1.350 2.219 -2.126", "H -0.984 0.195 -2.529", "H -0.226 1.059 -3.571"], "the products' complex": ["Si -1.446 -0.582 2.361", "O -0.354 -0.648 1.102", "Ge 0.873 0.509 0.549", "O 0.919 1.814 1.723", "Si 1.913 2.427 2.896", "O 0.296 1.202 -0.974", "Si -0.465 2.639 -1.337", "Si -2.807 -0.904 -1.429", "O 2.298 -2.169 -1.406", "O 2.445 -0.228 0.382", "O 0.100 -3.204 -0.073", "O 1.082 -0.417 -3.176", "H -0.745 -0.245 3.622", "H -2.053 -1.927 2.454", "H -2.483 0.437 2.081", "H 1.142 3.472 3.606", "H 2.311 1.356 3.841", "H 3.125 3.018 2.280", "H -1.516 2.930 -0.336", "H 0.527 3.740 -1.351", "H -1.058 2.469 -2.681", "H -3.946 -1.080 -2.366", "H -2.753 0.511 -0.995", "H -1.548 -1.273 -2.113", "H 2.447 -0.981 -0.292", "H 1.543 -2.652 -0.995", "H -3.014 -1.774 -0.247", "H 1.886 -1.639 -2.130", "H 0.347 -3.808 0.644", "H -0.105 -2.356 0.374", "H 0.277 -0.801 -3.557", "H 0.759 0.164 -2.456"], "saddle 2": ["Si -1.091 -2.740 -0.812", "O 0.330 -1.978 -0.608", "Ge 0.789 -0.094 -0.635", "O -0.998 0.320 -0.714", "Si -1.781 1.357 -1.730", "O 1.348 -0.285 1.109", "Si 1.654 -1.742 1.848", "Si 2.163 -0.533 -2.543", "O -0.119 1.335 2.678", "O 1.114 1.837 -0.562", "O 0.062 3.251 1.226", "O -2.267 0.140 1.726", "H -2.056 -2.492 0.295", "H -0.842 -4.209 -0.855", "H -1.768 -2.368 -2.087", "H -3.138 0.810 -1.973", "H -1.916 2.708 -1.130", "H -1.057 1.470 -3.021", "H 0.425 -2.496 2.192", "H 2.584 -2.590 1.069", "H 2.321 -1.375 3.126", "H 1.260 -0.970 -3.638", "H 2.931 0.659 -2.982", "H 3.101 -1.633 -2.210", "H -0.091 2.335 2.021", "H -0.997 0.894 2.464", "H 0.534 0.759 2.188", "H 2.059 2.046 -0.619", "H -0.807 3.557 0.920", "H 0.495 2.720 0.431", "H -2.385 -0.783 1.998", "H -1.858 0.091 0.829"], "intermediate 1": ["Si -1.906 0.112 2.202", "O -1.184 -0.088 0.726", "Ge 0.516 0.437 0.269", "O 1.017 0.191 2.119", "Si 1.861 0.888 3.316", "O -0.085 0.432 -1.610", "Si -1.555 0.950 -2.118", "Si 1.244 2.700 -0.008", "O 0.518 -2.894 -1.407", "O 1.600 -0.990 -0.154", "O -1.822 -2.504 -0.430", "O 0.663 -1.364 -3.458", "H -3.367 0.001 1.953", "H -1.623 1.449 2.775", "H -1.527 -0.940 3.175", "H 2.071 -0.094 4.415", "H 3.203 1.356 2.865", "H 1.156 2.067 3.894", "H -2.087 2.052 -1.274", "H -1.422 1.462 -3.509", "H -2.567 -0.140 -2.140", "H 0.139 3.499 -0.591", "H 1.671 3.301 1.279", "H 2.391 2.678 -0.950", "H 1.008 -2.183 -0.829", "H -0.456 -2.823 -1.086", "H 2.066 -1.254 0.657", "H 0.557 -2.451 -2.328", "H -1.656 -1.607 -0.047", "H -2.514 -2.373 -1.097", "H 1.568 -1.262 -3.791", "H 0.518 -0.610 -2.820"], "saddle 3": ["Si -2.131 -1.176 2.643", "O -1.146 -1.250 1.304", "Ge -0.007 -0.050 0.638", "O -0.040 1.223 1.850", "Si 0.938 2.447 2.395", "O -0.762 0.477 -0.881", "Si -1.598 1.852 -1.317", "Si 2.453 1.817 -0.903", "O 1.017 -2.850 -1.370", "O 1.491 -0.992 0.436", "O -1.122 -3.590 -0.203", "O 0.166 -1.101 -3.021", "H -3.051 -0.018 2.545", "H -1.322 -1.065 3.879", "H -2.903 -2.439 2.652", "H 1.058 3.529 1.394", "H 0.262 2.967 3.607", "H 2.281 1.937 2.755", "H -1.258 2.974 -0.416", "H -1.224 2.164 -2.713", "H -3.051 1.572 -1.234", "H 3.069 1.422 -2.238", "H 1.450 2.832 -1.420", "H 3.531 2.775 -0.424", "H 1.348 -2.217 -0.657", "H 0.145 -3.232 -0.964", "H 2.110 -0.287 0.066", "H 0.716 -2.209 -2.122", "H -1.246 -2.784 0.349", "H -1.894 -3.625 -0.790", "H 0.875 -0.639 -3.495", "H -0.154 -0.464 -2.343"]}, "run_times": ["search by a learned potential (OrbMol-v2) plus a model of solvation (32 atoms): 783 s on 32 vCPUs (Intel Xeon).", "convergence of saddles, with the descents to their ends, by B3LYP-D4 in C-PCM water, in PySCF, 10 runs (32 atoms): 381 to 2,915 s each on 16 vCPUs (AMD EPYC).", "relaxation of the lowest candidates by B3LYP-D4 in C-PCM water, in PySCF, 3 runs (32 atoms): 657 to 781 s each on 16 vCPUs (AMD EPYC).", "vibrations by B3LYP-D4 in C-PCM water, in PySCF, 6 runs (32 atoms): 1,005 to 1,470 s each on 32 vCPUs (AMD EPYC, Intel Xeon).", "def2-TZVPD single points in PySCF, in four functionals in SMD water, and in ωB97M-V also in C-PCM and a vacuum, 11 runs (32 atoms): 954 to 1,333 s each on 8 vCPUs (AMD EPYC, Intel Xeon).", "search by a learned potential (OrbMol-v2) plus a model of solvation, 3 runs (12 to 20 atoms): 134 to 287 s each on 16 vCPUs (AMD EPYC, Intel Xeon).", "relaxation of the lowest candidates by B3LYP-D4 in C-PCM water, in PySCF, 2 runs (18 to 20 atoms): 308 to 401 s each on 8 vCPUs (AMD EPYC).", "vibrations by B3LYP-D4 in C-PCM water, in PySCF, 2 runs (18 to 20 atoms): 268 to 484 s each on 16 vCPUs (AMD EPYC, Intel Xeon).", "relaxation of the lowest candidates by B3LYP-D4 in C-PCM water, in PySCF, 3 runs (3 to 12 atoms): 15 to 133 s each on 4 vCPUs (AMD EPYC).", "vibrations by B3LYP-D4 in C-PCM water, in PySCF, 3 runs (3 to 12 atoms): 7 to 235 s each on 4 vCPUs (AMD EPYC, Intel Xeon).", "search by a learned potential (OrbMol-v2) plus a model of solvation, 2 runs (3 to 5 atoms): 10 to 16 s each on 4 vCPUs (AMD EPYC).", "def2-TZVPD single points in PySCF, in four functionals in SMD water, and in ωB97M-V also in C-PCM and a vacuum, 5 runs (3 to 20 atoms): 18 to 504 s each on 4 vCPUs (AMD EPYC)."]}